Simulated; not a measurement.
{"formula": "Cs2OsOCl5", "space_group": "I4mm", "property": "magnetic ordering temperature, exchange couplings and magnons", "method": {"name": "r²SCAN+rVV10 fit to collinear orders' energies, with a classical Monte Carlo", "program": "The DFT code and UppASD 6.0.2", "known_error": "On insulators in our tests, it came within a quarter of the measured ordering temperature for 8 of 17, and was mostly too high."}, "notes": ["The couplings are from the energies of collinear orders, with the relaxed crystal held. 10 runs were made, in cells of up to 36 atoms. The k-meshes have 24 to 50 points.", "The Curie–Weiss temperature is much rougher than an ordering temperature, and can have the wrong sign where couplings compete.", "A coupling's neighbours are the number of such pairs that an atom of its first site has, on average.", "With the same couplings, quantum spins S would have mean-field and Curie–Weiss temperatures (S + 1)/S times as large as these classical ones.", "The values leave out spin–orbit coupling.", "The remaining notes are on the crystal's structure and ground state.", "Without a U, the gap in r²SCAN+rVV10 of a compound with moments on an open d shell can be several times too narrow.", "The magnetic orders were compared without spin–orbit coupling, which is strong on Os, and can change which is lowest.", "r²SCAN+rVV10 can choose the wrong magnetic order, or give one to a crystal that really has none."], "caution": "Some of these results are doubtful; see the notes after them.", "values": {"neel_temperature_K": 15, "mean_field_temperature_K": 36, "curie_weiss_temperature_K": -45, "model_keeps_the_order": true, "magnon_bandwidth_meV": 7.0, "fastest_magnon_speed_km_per_s": 5.2, "mean_spins_with_what_they_induce_μB": {"Os": 3.0}, "chief_couplings": [{"pair": "Os–Os", "distance_Å": 6.93, "neighbours": 4, "spins": "opposed", "J_meV": -2.35}, {"pair": "Os–Os", "distance_Å": 7.18, "neighbours": 8, "spins": "half opposed", "J_meV": -0.29}]}, "structure": {"cell": {"a": 6.926, "c": 10.507}, "sites": [["Cs", "4b", 0, 0.5, 0], ["Os", "2a", 0, 0, 0.2395], ["O", "2a", 0, 0, 0.0684], ["Cl", "2a", 0, 0, 0.4743], ["Cl", "8c", 0.2392, 0.2392, 0.2478]], "relaxed_in": "r²SCAN+rVV10", "starting_structure": "a calculated one from the Alexandria database"}, "ground_state": {"method": "r²SCAN+rVV10", "program": "dft", "energy_above_hull_meV_per_atom": 37, "magnetic_order": "antiferromagnetic"}, "notes_on_the_results": {"notes": ["They are fitted to E = −Σ J e·e over pairs of unit vectors, so a positive J favours parallel spins. There are 2 couplings, out to 7.2 Å, which take in those of longer bonds. The fit misses the energies by 0.02 meV per spin, where those energies span 11 meV per spin.", "All of one atom's couplings add up to: Os +9.40 meV. In such a sum each counts as positive where it favours this order. In the model, parallel spins lie 11 meV per spin above this order, with the structure held.", "In the model this order is stable against every small turn, so no spiral, canting or other order lies lower.", "In one direction its order has next to no stiffness, since its layers or chains are hardly coupled or since couplings cancel, and a lone layer or chain of such spins never quite orders. So the Monte Carlo's figure is only an estimate: the temperature at which the order spreads across the finite sample that was simulated, or across one of its layers. Whether and where the real crystal orders would depend on its anisotropy and on quantum fluctuations, which are left out.", "The magnons are from linear spin-wave theory without anisotropy. The long waves' speed in the slowest direction couldn't be settled."]}, "run_times": {"this_property": ["r²SCAN+rVV10 single point, 8 runs (spin-polarised): from 9 s (18 atoms, 50 k-points) to 25 s (36 atoms, 24 k-points) on 16 vCPUs, summing to 2.4 min.", "r²SCAN+rVV10 single point, 2 runs (18 atoms, 36 k-points, spin-polarised): 13 to 20 s each on 4 vCPUs (AMD EPYC).", "UppASD, classical Heisenberg Monte Carlo temperature scan with the model's ground state and spin waves (2 spins and 12 couplings per cell, supercells of some thousands of spins): 25 s on 16 vCPUs (AMD EPYC).", "Together these used 46 vCPU-minutes."]}}